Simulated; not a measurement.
{"material": "amorphous Si₀.₆Y₀.₄O₁.₅₄N₀.₁₇ on 4H-SiC", "family": "amorphous insulators on GaN and silicon carbide", "design": {"channel": "4H-SiC", "host": "Si", "guest": "Y", "share": 0.4, "nitrogen": 0.1}, "what": "one periodic stack of amorphous Si₀.₆Y₀.₄O₁.₅₄N₀.₁₇ and 4H-SiC(0001), with two interfaces", "formula": "Y16C120H24N8O72Si144", "method": "Quenched from the melt with the learned potential PET-MAD, and partly relaxed in r²SCAN with the channel's inner planes held. The barriers use this stack's line-up, HSE06 edges for the channel, and dielectric-dependent PBE0 edges for the vibrating glass. The channel is two mirrored halves, whose backs are capped with hydrogen and face each other across a gap.", "check_against_measurements": {"summary": "Barriers for holes were compared with 18 photoemission values from three groups, mostly of simple oxides on GaN. A change of insulator within one group's values was 0.63 eV off, against 1.03 eV for predicting no change, but among the metal oxides alone it was hardly better than predicting no change. Barriers for electrons failed the same check (1.6 eV off, no better than no change), and oxynitrides, the interface's own dipole and the other properties are unchecked.", "properties": {"barrier for holes": {"bar": "missed, with an error in a change of 0.63 eV, where 0.5 was allowed and predicting no change gives 1.03", "least_change_taken_as_resolved": "0.65 eV"}}, "failed": {"barrier for electrons": "an error in a change of 1.63 eV, against a bar of 0.50 and 1.60 for predicting no change"}}, "known_limit": "Against 12 measured cases on GaN and SiC, ten of this method's conduction edges were within about 0.8 eV, as often high as low. MgO's was about 3 eV too low, and that of an oxide of Al and Ti 1.5 eV too high. So a change in the barrier for electrons between insulators was no better than predicting none.", "caveats": ["By our own rule, a cell is partly crystallised if its cations' strongest Bragg peak is over half a perfect crystal's. Glassy ones have 0.15 to 0.4 of it, and some lie between.", "The hybrid's gaps of these glasses can miss those of real films by about 2 eV either way. Silica's is 9.9 eV against a measured 8.9 (Afanas'ev and Stesmans, 2000), and MgO's barriers on GaN are 2.3 eV for holes and 0.1 for electrons, against a measured 1.2 and 2.8 (Supardan and colleagues, 2019)."], "against_photoemission": "This very pair wasn't compared. In the check's SiO₂ on 4H-SiC, the insulator's conduction edge over the channel's valence edge is 0.13 eV above one group's measured value, and the barrier for holes is 0.88 eV above one group's measured value. Nitrogen moves the valence edge, and this design may miss by another amount.", "quench_ps": 13.8, "partly_crystallised": false, "strongest_bragg_peak_of_the_cations": 0.209, "barriers_ev": {"electrons": 1.078, "holes": 2.634}, "r2scan_gap_at_one_k_point_ev": 2.811, "largest_force_left_ev_angstrom": 0.128, "structure_from_learned_potential": {"lattice_angstrom": [[9.228, 5.328, 0.0], [-9.228, 5.328, 0.0], [0.0, 0.0, 45.538]], "sites_fractional": [["Si", 0.9999, 0.5044, 0.6019], ["Si", 0.1675, 0.8405, 0.601], ["Si", 0.9998, 0.0025, 0.6021], ["Si", 0.164, 0.3392, 0.6011], ["Si", 0.3366, 0.6686, 0.6013], ["Si", 0.3343, 0.1675, 0.6045], ["Si", 0.5007, 0.4956, 0.5997], ["Si", 0.6672, 0.8326, 0.6011], ["Si", 0.4988, 0.9953, 0.6001], ["Si", 0.6686, 0.3319, 0.6025], ["Si", 0.8362, 0.6681, 0.603], ["Si", 0.829, 0.1683, 0.6037], ["C", 0.1691, 0.6711, 0.5883], ["C", 0.3351, 0.004, 0.5881], ["C", 0.1687, 0.1706, 0.5895], ["C", 0.3341, 0.5012, 0.5875], ["C", 0.5011, 0.8317, 0.5867], ["C", 0.5005, 0.3285, 0.588], ["C", 0.668, 0.666, 0.5884], ["C", 0.8331, 0.0033, 0.5889], ["C", 0.665, 0.1649, 0.5882], ["C", 0.8317, 0.5, 0.5881], ["C", 0.9993, 0.836, 0.5877], ["C", 0.9951, 0.3333, 0.5883], ["Si", 0.167, 0.6675, 0.5467], ["Si", 0.3336, 0.0014, 0.5465], ["Si", 0.1675, 0.1674, 0.5472], ["Si", 0.3333, 0.5003, 0.5462], ["Si", 0.5, 0.8327, 0.5459], ["Si", 0.4999, 0.3315, 0.5466], ["Si", 0.6673, 0.6666, 0.5467], ["Si", 0.8334, 0.0012, 0.5469], ["Si", 0.6668, 0.1666, 0.5466], ["Si", 0.8327, 0.4999, 0.5468], ["Si", 0.9995, 0.8336, 0.5465], ["Si", 0.9984, 0.3327, 0.5468], ["C", 0.1667, 0.5, 0.5328], ["C", 0.3333, 0.8333, 0.5328], ["C", 0.1667, 1.0, 0.5328], ["C", 0.3333, 0.3333, 0.5328], ["C", 0.5, 0.6667, 0.5328], ["C", 0.5, 0.1667, 0.5328], ["C", 0.6667, 0.5, 0.5328], ["C", 0.8333, 0.8333, 0.5328], ["C", 0.6667, 1.0, 0.5328], ["C", 0.8333, 0.3333, 0.5328], ["C", 0.0, 0.6667, 0.5328], ["C", 0.0, 0.1667, 0.5328], ["Si", 0.1667, 0.5, 0.4912], ["Si", 0.3333, 0.8333, 0.4912], ["Si", 0.1667, 1.0, 0.4912], ["Si", 0.3333, 0.3333, 0.4912], ["Si", 0.5, 0.6667, 0.4912], ["Si", 0.5, 0.1667, 0.4912], ["Si", 0.6667, 0.5, 0.4912], ["Si", 0.8333, 0.8333, 0.4912], ["Si", 0.6667, 1.0, 0.4912], ["Si", 0.8333, 0.3333, 0.4912], ["Si", 0.0, 0.6667, 0.4912], ["Si", 0.0, 0.1667, 0.4912], ["C", 0.1667, 0.6667, 0.4774], ["C", 0.3333, 0.0, 0.4774], ["C", 0.1667, 0.1667, 0.4774], ["C", 0.3333, 0.5, 0.4774], ["C", 0.5, 0.8333, 0.4774], ["C", 0.5, 0.3333, 0.4774], ["C", 0.6667, 0.6667, 0.4774], ["C", 0.8333, 0.0, 0.4774], ["C", 0.6667, 0.1667, 0.4774], ["C", 0.8333, 0.5, 0.4774], ["C", 0.0, 0.8333, 0.4774], ["C", 0.0, 0.3333, 0.4774], ["Si", 0.1667, 0.6667, 0.4359], ["Si", 0.3333, 0.0, 0.4359], ["Si", 0.1667, 0.1667, 0.4359], ["Si", 0.3333, 0.5, 0.4359], ["Si", 0.5, 0.8333, 0.4359], ["Si", 0.5, 0.3333, 0.4359], ["Si", 0.6667, 0.6667, 0.4359], ["Si", 0.8333, 0.0, 0.4359], ["Si", 0.6667, 0.1667, 0.4359], ["Si", 0.8333, 0.5, 0.4359], ["Si", 0.0, 0.8333, 0.4359], ["Si", 0.0, 0.3333, 0.4359], ["C", 1.0, 0.5, 0.4222], ["C", 0.1667, 0.8333, 0.4222], ["C", 0.0, 0.0, 0.4222], ["C", 0.1667, 0.3333, 0.4222], ["C", 0.3333, 0.6667, 0.4222], ["C", 0.3333, 0.1667, 0.4222], ["C", 0.5, 0.5, 0.4222], ["C", 0.6667, 0.8333, 0.4222], ["C", 0.5, 1.0, 0.4222], ["C", 0.6667, 0.3333, 0.4222], ["C", 0.8333, 0.6667, 0.4222], ["C", 0.8333, 0.1667, 0.4222], ["Si", 1.0, 0.5, 0.3806], ["Si", 0.1667, 0.8333, 0.3806], ["Si", 0.0, 0.0, 0.3806], ["Si", 0.1667, 0.3333, 0.3806], ["Si", 0.3333, 0.6667, 0.3806], ["Si", 0.3333, 0.1667, 0.3806], ["Si", 0.5, 0.5, 0.3806], ["Si", 0.6667, 0.8333, 0.3806], ["Si", 0.5, 1.0, 0.3806], ["Si", 0.6667, 0.3333, 0.3806], ["Si", 0.8333, 0.6667, 0.3806], ["Si", 0.8333, 0.1667, 0.3806], ["C", 0.1667, 0.6667, 0.3668], ["C", 0.3333, 0.0, 0.3668], ["C", 0.1667, 0.1667, 0.3668], ["C", 0.3333, 0.5, 0.3668], ["C", 0.5, 0.8333, 0.3668], ["C", 0.5, 0.3333, 0.3668], ["C", 0.6667, 0.6667, 0.3668], ["C", 0.8333, 0.0, 0.3668], ["C", 0.6667, 0.1667, 0.3668], ["C", 0.8333, 0.5, 0.3668], ["C", 0.0, 0.8333, 0.3668], ["C", 0.0, 0.3333, 0.3668], ["H", 0.1667, 0.6667, 0.3433], ["H", 0.3333, 0.0, 0.3433], ["H", 0.1667, 0.1667, 0.3433], ["H", 0.3333, 0.5, 0.3433], ["H", 0.5, 0.8333, 0.3433], ["H", 0.5, 0.3333, 0.3433], ["H", 0.6667, 0.6667, 0.3433], ["H", 0.8333, 0.0, 0.3433], ["H", 0.6667, 0.1667, 0.3433], ["H", 0.8333, 0.5, 0.3433], ["H", 0.0, 0.8333, 0.3433], ["H", 0.0, 0.3333, 0.3433], ["Si", 0.999, 0.498, 0.0012], ["Si", 0.1625, 0.8373, 0.9989], ["Si", 0.0015, 0.0078, 0.9986], ["Si", 0.1745, 0.3404, 0.0005], ["Si", 0.3335, 0.669, 0.9997], ["Si", 0.3385, 0.1746, 0.0013], ["Si", 0.5026, 0.4987, 0.0001], ["Si", 0.6644, 0.8349, 0.9984], ["Si", 0.4992, 0.0006, 0.9993], ["Si", 0.6671, 0.3382, 0.0015], ["Si", 0.8368, 0.6724, 0.9991], ["Si", 0.8345, 0.1706, 0.9994], ["C", 0.1648, 0.6697, 0.0127], ["C", 0.3322, 0.0017, 0.0126], ["C", 0.1695, 0.1706, 0.0136], ["C", 0.3383, 0.5049, 0.0142], ["C", 0.5, 0.836, 0.0137], ["C", 0.5021, 0.3355, 0.0159], ["C", 0.6684, 0.6693, 0.0125], ["C", 0.8323, 0.0028, 0.0126], ["C", 0.6672, 0.1689, 0.0131], ["C", 0.8348, 0.5043, 0.0139], ["C", 0.9998, 0.8391, 0.0135], ["C", 0.0025, 0.3334, 0.0141], ["Si", 0.1663, 0.6676, 0.0549], ["Si", 0.3328, 0.9998, 0.055], ["Si", 0.167, 0.1672, 0.0552], ["Si", 0.3345, 0.5009, 0.0554], ["Si", 0.5003, 0.8338, 0.055], ["Si", 0.5001, 0.3337, 0.0563], ["Si", 0.667, 0.6673, 0.0547], ["Si", 0.833, 0.0004, 0.0546], ["Si", 0.6667, 0.1665, 0.0551], ["Si", 0.8335, 0.5012, 0.0554], ["Si", 0.9998, 0.8343, 0.055], ["Si", 0.0004, 0.3328, 0.0555], ["C", 0.1667, 0.5, 0.069], ["C", 0.3333, 0.8333, 0.069], ["C", 0.1667, 1.0, 0.069], ["C", 0.3333, 0.3333, 0.069], ["C", 0.5, 0.6667, 0.069], ["C", 0.5, 0.1667, 0.069], ["C", 0.6667, 0.5, 0.069], ["C", 0.8333, 0.8333, 0.069], ["C", 0.6667, 1.0, 0.069], ["C", 0.8333, 0.3333, 0.069], ["C", 0.0, 0.6667, 0.069], ["C", 0.0, 0.1667, 0.069], ["Si", 0.1667, 0.5, 0.1106], ["Si", 0.3333, 0.8333, 0.1106], ["Si", 0.1667, 1.0, 0.1106], ["Si", 0.3333, 0.3333, 0.1106], ["Si", 0.5, 0.6667, 0.1106], ["Si", 0.5, 0.1667, 0.1106], ["Si", 0.6667, 0.5, 0.1106], ["Si", 0.8333, 0.8333, 0.1106], ["Si", 0.6667, 1.0, 0.1106], ["Si", 0.8333, 0.3333, 0.1106], ["Si", 0.0, 0.6667, 0.1106], ["Si", 0.0, 0.1667, 0.1106], ["C", 0.1667, 0.6667, 0.1244], ["C", 0.3333, 0.0, 0.1244], ["C", 0.1667, 0.1667, 0.1244], ["C", 0.3333, 0.5, 0.1244], ["C", 0.5, 0.8333, 0.1244], ["C", 0.5, 0.3333, 0.1244], ["C", 0.6667, 0.6667, 0.1244], ["C", 0.8333, 0.0, 0.1244], ["C", 0.6667, 0.1667, 0.1244], ["C", 0.8333, 0.5, 0.1244], ["C", 0.0, 0.8333, 0.1244], ["C", 0.0, 0.3333, 0.1244], ["Si", 0.1667, 0.6667, 0.1659], ["Si", 0.3333, 0.0, 0.1659], ["Si", 0.1667, 0.1667, 0.1659], ["Si", 0.3333, 0.5, 0.1659], ["Si", 0.5, 0.8333, 0.1659], ["Si", 0.5, 0.3333, 0.1659], ["Si", 0.6667, 0.6667, 0.1659], ["Si", 0.8333, 0.0, 0.1659], ["Si", 0.6667, 0.1667, 0.1659], ["Si", 0.8333, 0.5, 0.1659], ["Si", 0.0, 0.8333, 0.1659], ["Si", 0.0, 0.3333, 0.1659], ["C", 1.0, 0.5, 0.1796], ["C", 0.1667, 0.8333, 0.1796], ["C", 0.0, 0.0, 0.1796], ["C", 0.1667, 0.3333, 0.1796], ["C", 0.3333, 0.6667, 0.1796], ["C", 0.3333, 0.1667, 0.1796], ["C", 0.5, 0.5, 0.1796], ["C", 0.6667, 0.8333, 0.1796], ["C", 0.5, 1.0, 0.1796], ["C", 0.6667, 0.3333, 0.1796], ["C", 0.8333, 0.6667, 0.1796], ["C", 0.8333, 0.1667, 0.1796], ["Si", 1.0, 0.5, 0.2212], ["Si", 0.1667, 0.8333, 0.2212], ["Si", 0.0, 0.0, 0.2212], ["Si", 0.1667, 0.3333, 0.2212], ["Si", 0.3333, 0.6667, 0.2212], ["Si", 0.3333, 0.1667, 0.2212], ["Si", 0.5, 0.5, 0.2212], ["Si", 0.6667, 0.8333, 0.2212], ["Si", 0.5, 1.0, 0.2212], ["Si", 0.6667, 0.3333, 0.2212], ["Si", 0.8333, 0.6667, 0.2212], ["Si", 0.8333, 0.1667, 0.2212], ["C", 0.1667, 0.6667, 0.235], ["C", 0.3333, 0.0, 0.235], ["C", 0.1667, 0.1667, 0.235], ["C", 0.3333, 0.5, 0.235], ["C", 0.5, 0.8333, 0.235], ["C", 0.5, 0.3333, 0.235], ["C", 0.6667, 0.6667, 0.235], ["C", 0.8333, 0.0, 0.235], ["C", 0.6667, 0.1667, 0.235], ["C", 0.8333, 0.5, 0.235], ["C", 0.0, 0.8333, 0.235], ["C", 0.0, 0.3333, 0.235], ["H", 0.1667, 0.6667, 0.2585], ["H", 0.3333, 0.0, 0.2585], ["H", 0.1667, 0.1667, 0.2585], ["H", 0.3333, 0.5, 0.2585], ["H", 0.5, 0.8333, 0.2585], ["H", 0.5, 0.3333, 0.2585], ["H", 0.6667, 0.6667, 0.2585], ["H", 0.8333, 0.0, 0.2585], ["H", 0.6667, 0.1667, 0.2585], ["H", 0.8333, 0.5, 0.2585], ["H", 0.0, 0.8333, 0.2585], ["H", 0.0, 0.3333, 0.2585], ["Y", 0.4965, 0.8092, 0.736], ["Si", 0.4196, 0.3473, 0.6606], ["Si", 0.1017, 0.4932, 0.8502], ["O", 0.3615, 0.1978, 0.965], ["O", 0.0053, 0.0216, 0.9632], ["Si", 0.6808, 0.821, 0.6717], ["Y", 0.3866, 0.6357, 0.804], ["O", 0.6279, 0.9929, 0.9164], ["Si", 0.2599, 0.5088, 0.6586], ["O", 0.0202, 0.6412, 0.9238], ["O", 0.4943, 0.4672, 0.6347], ["O", 0.0133, 0.0575, 0.7583], ["O", 0.444, 0.8469, 0.7844], ["O", 0.6354, 0.6561, 0.6789], ["Y", 0.2033, 0.1353, 0.7279], ["O", 0.823, 0.3667, 0.9178], ["O", 0.1673, 0.5315, 0.6839], ["N", 0.3489, 0.6711, 0.6398], ["O", 0.5811, 0.2428, 0.735], ["O", 0.7261, 0.497, 0.7695], ["O", 0.4902, 0.9948, 0.9635], ["Y", 0.5437, 0.3074, 0.7981], ["O", 0.3677, 0.3107, 0.8246], ["O", 0.3073, 0.6147, 0.7524], ["O", 0.0984, 0.1563, 0.688], ["O", 0.5838, 0.5674, 0.732], ["O", 0.4923, 0.9693, 0.6357], ["O", 0.5072, 0.471, 0.965], ["O", 0.3633, 0.9195, 0.9096], ["O", 0.8073, 0.5638, 0.7052], ["O", 0.4855, 0.0804, 0.8175], ["Si", 0.8473, 0.9336, 0.7633], ["Y", 0.9921, 0.6553, 0.6684], ["O", 0.3092, 0.8694, 0.6771], ["Y", 0.1743, 0.2049, 0.7984], ["N", 0.7969, 0.5737, 0.8871], ["Y", 0.8331, 0.9591, 0.9281], ["Si", 0.2601, 0.9941, 0.6656], ["O", 0.2642, 0.6139, 0.844], ["Si", 0.6832, 0.6188, 0.7621], ["O", 0.5326, 0.416, 0.9154], ["Y", 0.0083, 0.9091, 0.8631], ["O", 0.6746, 0.3184, 0.6389], ["O", 0.0025, 0.5181, 0.6369], ["Si", 0.735, 0.5534, 0.8511], ["N", 0.9982, 0.8767, 0.9138], ["Si", 0.4966, 0.1107, 0.7124], ["O", 0.5936, 0.816, 0.8303], ["O", 0.0153, 0.5253, 0.875], ["O", 0.2166, 0.2416, 0.9155], ["Si", 0.9144, 0.3374, 0.943], ["O", 0.3312, 0.6678, 0.9647], ["O", 0.1727, 0.8677, 0.6365], ["Si", 0.826, 0.3424, 0.8214], ["Si", 0.5109, 0.0348, 0.9284], ["Si", 0.9109, 0.5228, 0.9008], ["N", 0.5941, 0.6371, 0.7908], ["Si", 0.6423, 0.5693, 0.8993], ["O", 0.8458, 0.338, 0.6882], ["Si", 0.5181, 0.3301, 0.9475], ["O", 0.6578, 0.3428, 0.9656], ["O", 0.5681, 0.5212, 0.8649], ["N", 0.7199, 0.4066, 0.8338], ["O", 0.3487, 0.1021, 0.6977], ["O", 0.8365, 0.1853, 0.9622], ["Si", 0.9948, 0.7621, 0.9399], ["Si", 0.73, 0.2393, 0.6626], ["Si", 0.6464, 0.5434, 0.7003], ["O", 0.1915, 0.4119, 0.7889], ["O", 0.092, 0.9228, 0.6822], ["Y", 0.035, 0.3134, 0.6983], ["O", 0.9029, 0.057, 0.8819], ["Y", 0.3656, 0.9846, 0.8611], ["O", 0.5965, 0.1234, 0.6838], ["O", 0.4331, 0.9656, 0.7325], ["O", 0.0349, 0.3327, 0.9224], ["Y", 0.8051, 0.397, 0.7385], ["O", 0.8109, 0.1755, 0.6405], ["N", 0.8298, 0.9396, 0.688], ["O", 0.9824, 0.4704, 0.9659], ["O", 0.8172, 0.9225, 0.7992], ["O", 0.8242, 0.7771, 0.7532], ["N", 0.8102, 0.7234, 0.837], ["O", 0.5317, 0.829, 0.6837], ["O", 0.856, 0.6845, 0.9627], ["Y", 0.4666, 0.736, 0.9286], ["O", 0.1871, 0.8902, 0.8311], ["Y", 0.3346, 0.3339, 0.8733], ["O", 0.0224, 0.4154, 0.7422], ["Si", 0.9539, 0.1699, 0.8554], ["O", 0.4999, 0.1819, 0.9244], ["O", 0.6595, 0.8362, 0.9627], ["Si", 0.1804, 0.4479, 0.7545], ["O", 0.7564, 0.2652, 0.7897], ["O", 0.3056, 0.133, 0.7722], ["O", 0.3181, 0.5101, 0.9112], ["O", 0.8528, 0.6755, 0.6383], ["O", 0.7181, 0.9651, 0.7535], ["Si", 0.4194, 0.8341, 0.6588], ["Si", 0.9895, 0.9999, 0.6731], ["O", 0.6658, 0.8345, 0.6366], ["Y", 0.2246, 0.049, 0.9271], ["O", 0.9999, 0.0117, 0.6376], ["Si", 0.1997, 0.3712, 0.9299], ["O", 0.0282, 0.1003, 0.8343], ["O", 0.1942, 0.356, 0.9652], ["O", 0.2588, 0.0917, 0.8764], ["O", 0.9986, 0.4581, 0.821], ["O", 0.0965, 0.3374, 0.8595], ["O", 0.2073, 0.3359, 0.7349], ["O", 0.6547, 0.7167, 0.9105], ["N", 0.3363, 0.1671, 0.6444], ["O", 0.1439, 0.8474, 0.9621], ["Si", 0.7044, 0.7653, 0.8168], ["O", 0.1612, 0.3714, 0.6363], ["Y", 0.3031, 0.9393, 0.7895], ["Y", 0.6551, 0.0173, 0.8016], ["O", 0.5412, 0.3823, 0.6861], ["O", 0.331, 0.4222, 0.6761], ["O", 0.8258, 0.1942, 0.8388]]}, "structure_after_r2scan": {"lattice_angstrom": [[9.228, 5.328, 0.0], [-9.228, 5.328, 0.0], [0.0, 0.0, 45.538]], "sites_fractional": [["Si", 0.9987, 0.5017, 0.6018], ["Si", 0.1664, 0.8379, 0.6007], ["Si", 0.9983, 0.0, 0.6022], ["Si", 0.163, 0.3372, 0.601], ["Si", 0.3355, 0.6661, 0.601], ["Si", 0.3327, 0.1647, 0.6044], ["Si", 0.4989, 0.493, 0.6001], ["Si", 0.6664, 0.8305, 0.6011], ["Si", 0.4979, 0.9929, 0.6001], ["Si", 0.6681, 0.3296, 0.6026], ["Si", 0.835, 0.6658, 0.603], ["Si", 0.8282, 0.1656, 0.6034], ["C", 0.168, 0.669, 0.5883], ["C", 0.3344, 0.0016, 0.5881], ["C", 0.167, 0.1685, 0.5897], ["C", 0.3333, 0.4988, 0.5874], ["C", 0.5008, 0.83, 0.5867], ["C", 0.5002, 0.327, 0.5883], ["C", 0.6663, 0.6635, 0.5886], ["C", 0.8323, 0.0009, 0.5889], ["C", 0.6639, 0.1628, 0.5883], ["C", 0.8308, 0.498, 0.5882], ["C", 0.9984, 0.8342, 0.5878], ["C", 0.9946, 0.3313, 0.5882], ["Si", 0.1668, 0.6672, 0.5467], ["Si", 0.3336, 0.0011, 0.5466], ["Si", 0.1672, 0.1671, 0.5472], ["Si", 0.3333, 0.5, 0.5462], ["Si", 0.5, 0.8323, 0.5459], ["Si", 0.4999, 0.3312, 0.5467], ["Si", 0.6669, 0.666, 0.5468], ["Si", 0.8333, 0.0007, 0.5469], ["Si", 0.6665, 0.1662, 0.5466], ["Si", 0.8325, 0.4995, 0.5468], ["Si", 0.9992, 0.8332, 0.5466], ["Si", 0.9982, 0.3323, 0.5467], ["C", 0.1667, 0.5, 0.5328], ["C", 0.3333, 0.8333, 0.5328], ["C", 0.1667, 1.0, 0.5328], ["C", 0.3333, 0.3333, 0.5328], ["C", 0.5, 0.6667, 0.5328], ["C", 0.5, 0.1667, 0.5328], ["C", 0.6667, 0.5, 0.5328], ["C", 0.8333, 0.8333, 0.5328], ["C", 0.6667, 1.0, 0.5328], ["C", 0.8333, 0.3333, 0.5328], ["C", 0.0, 0.6667, 0.5328], ["C", 0.0, 0.1667, 0.5328], ["Si", 0.1667, 0.5, 0.4912], ["Si", 0.3333, 0.8333, 0.4912], ["Si", 0.1667, 1.0, 0.4912], ["Si", 0.3333, 0.3333, 0.4912], ["Si", 0.5, 0.6667, 0.4912], ["Si", 0.5, 0.1667, 0.4912], ["Si", 0.6667, 0.5, 0.4912], ["Si", 0.8333, 0.8333, 0.4912], ["Si", 0.6667, 1.0, 0.4912], ["Si", 0.8333, 0.3333, 0.4912], ["Si", 0.0, 0.6667, 0.4912], ["Si", 0.0, 0.1667, 0.4912], ["C", 0.1667, 0.6667, 0.4774], ["C", 0.3333, 0.0, 0.4774], ["C", 0.1667, 0.1667, 0.4774], ["C", 0.3333, 0.5, 0.4774], ["C", 0.5, 0.8333, 0.4774], ["C", 0.5, 0.3333, 0.4774], ["C", 0.6667, 0.6667, 0.4774], ["C", 0.8333, 0.0, 0.4774], ["C", 0.6667, 0.1667, 0.4774], ["C", 0.8333, 0.5, 0.4774], ["C", 0.0, 0.8333, 0.4774], ["C", 0.0, 0.3333, 0.4774], ["Si", 0.1667, 0.6667, 0.4359], ["Si", 0.3333, 0.0, 0.4359], ["Si", 0.1667, 0.1667, 0.4359], ["Si", 0.3333, 0.5, 0.4359], ["Si", 0.5, 0.8333, 0.4359], ["Si", 0.5, 0.3333, 0.4359], ["Si", 0.6667, 0.6667, 0.4359], ["Si", 0.8333, 0.0, 0.4359], ["Si", 0.6667, 0.1667, 0.4359], ["Si", 0.8333, 0.5, 0.4359], ["Si", 0.0, 0.8333, 0.4359], ["Si", 0.0, 0.3333, 0.4359], ["C", 1.0, 0.5, 0.4222], ["C", 0.1667, 0.8333, 0.4222], ["C", 0.0, 0.0, 0.4222], ["C", 0.1667, 0.3333, 0.4222], ["C", 0.3333, 0.6667, 0.4222], ["C", 0.3333, 0.1667, 0.4222], ["C", 0.5, 0.5, 0.4222], ["C", 0.6667, 0.8333, 0.4222], ["C", 0.5, 1.0, 0.4222], ["C", 0.6667, 0.3333, 0.4222], ["C", 0.8333, 0.6667, 0.4222], ["C", 0.8333, 0.1667, 0.4222], ["Si", 1.0, 0.5, 0.3806], ["Si", 0.1667, 0.8333, 0.3806], ["Si", 0.0, 0.0, 0.3806], ["Si", 0.1667, 0.3333, 0.3806], ["Si", 0.3333, 0.6667, 0.3806], ["Si", 0.3333, 0.1667, 0.3806], ["Si", 0.5, 0.5, 0.3806], ["Si", 0.6667, 0.8333, 0.3806], ["Si", 0.5, 1.0, 0.3806], ["Si", 0.6667, 0.3333, 0.3806], ["Si", 0.8333, 0.6667, 0.3806], ["Si", 0.8333, 0.1667, 0.3806], ["C", 0.1667, 0.6667, 0.3668], ["C", 0.3333, 0.0, 0.3668], ["C", 0.1667, 0.1667, 0.3668], ["C", 0.3333, 0.5, 0.3668], ["C", 0.5, 0.8333, 0.3668], ["C", 0.5, 0.3333, 0.3668], ["C", 0.6667, 0.6667, 0.3668], ["C", 0.8333, 0.0, 0.3668], ["C", 0.6667, 0.1667, 0.3668], ["C", 0.8333, 0.5, 0.3668], ["C", 0.0, 0.8333, 0.3668], ["C", 0.0, 0.3333, 0.3668], ["H", 0.1667, 0.6667, 0.3433], ["H", 0.3333, 0.0, 0.3433], ["H", 0.1667, 0.1667, 0.3433], ["H", 0.3333, 0.5, 0.3433], ["H", 0.5, 0.8333, 0.3433], ["H", 0.5, 0.3333, 0.3433], ["H", 0.6667, 0.6667, 0.3433], ["H", 0.8333, 0.0, 0.3433], ["H", 0.6667, 0.1667, 0.3433], ["H", 0.8333, 0.5, 0.3433], ["H", 0.0, 0.8333, 0.3433], ["H", 0.0, 0.3333, 0.3433], ["Si", 0.9986, 0.496, 0.0012], ["Si", 0.1626, 0.8352, 0.9991], ["Si", 0.0012, 0.0057, 0.9989], ["Si", 0.1735, 0.3385, 0.0005], ["Si", 0.3335, 0.6671, 0.9997], ["Si", 0.3377, 0.1727, 0.0014], ["Si", 0.5021, 0.497, 0.0001], ["Si", 0.6644, 0.833, 0.9987], ["Si", 0.4987, 0.9989, 0.9995], ["Si", 0.6667, 0.3362, 0.0017], ["Si", 0.837, 0.6704, 0.9993], ["Si", 0.8341, 0.169, 0.9999], ["C", 0.1648, 0.6679, 0.0126], ["C", 0.3321, 0.0005, 0.0127], ["C", 0.1691, 0.1694, 0.0136], ["C", 0.3377, 0.5031, 0.0141], ["C", 0.4999, 0.8345, 0.0137], ["C", 0.5017, 0.3339, 0.0159], ["C", 0.6683, 0.6675, 0.0125], ["C", 0.8321, 0.0013, 0.0127], ["C", 0.6666, 0.1673, 0.0132], ["C", 0.8347, 0.5026, 0.0139], ["C", 1.0, 0.8373, 0.0136], ["C", 0.0025, 0.3321, 0.0142], ["Si", 0.1662, 0.6671, 0.0548], ["Si", 0.3327, 0.9995, 0.0549], ["Si", 0.1669, 0.1669, 0.0552], ["Si", 0.3345, 0.5006, 0.0552], ["Si", 0.5002, 0.8334, 0.0549], ["Si", 0.5001, 0.3334, 0.0562], ["Si", 0.6669, 0.6668, 0.0546], ["Si", 0.8329, 0.0001, 0.0547], ["Si", 0.6665, 0.1662, 0.0551], ["Si", 0.8334, 0.5008, 0.0553], ["Si", 0.9998, 0.834, 0.055], ["Si", 0.0005, 0.3325, 0.0555], ["C", 0.1667, 0.5, 0.069], ["C", 0.3333, 0.8333, 0.069], ["C", 0.1667, 1.0, 0.069], ["C", 0.3333, 0.3333, 0.069], ["C", 0.5, 0.6667, 0.069], ["C", 0.5, 0.1667, 0.069], ["C", 0.6667, 0.5, 0.069], ["C", 0.8333, 0.8333, 0.069], ["C", 0.6667, 1.0, 0.069], ["C", 0.8333, 0.3333, 0.069], ["C", 0.0, 0.6667, 0.069], ["C", 0.0, 0.1667, 0.069], ["Si", 0.1667, 0.5, 0.1106], ["Si", 0.3333, 0.8333, 0.1106], ["Si", 0.1667, 1.0, 0.1106], ["Si", 0.3333, 0.3333, 0.1106], ["Si", 0.5, 0.6667, 0.1106], ["Si", 0.5, 0.1667, 0.1106], ["Si", 0.6667, 0.5, 0.1106], ["Si", 0.8333, 0.8333, 0.1106], ["Si", 0.6667, 1.0, 0.1106], ["Si", 0.8333, 0.3333, 0.1106], ["Si", 0.0, 0.6667, 0.1106], ["Si", 0.0, 0.1667, 0.1106], ["C", 0.1667, 0.6667, 0.1244], ["C", 0.3333, 0.0, 0.1244], ["C", 0.1667, 0.1667, 0.1244], ["C", 0.3333, 0.5, 0.1244], ["C", 0.5, 0.8333, 0.1244], ["C", 0.5, 0.3333, 0.1244], ["C", 0.6667, 0.6667, 0.1244], ["C", 0.8333, 0.0, 0.1244], ["C", 0.6667, 0.1667, 0.1244], ["C", 0.8333, 0.5, 0.1244], ["C", 0.0, 0.8333, 0.1244], ["C", 0.0, 0.3333, 0.1244], ["Si", 0.1667, 0.6667, 0.1659], ["Si", 0.3333, 0.0, 0.1659], ["Si", 0.1667, 0.1667, 0.1659], ["Si", 0.3333, 0.5, 0.1659], ["Si", 0.5, 0.8333, 0.1659], ["Si", 0.5, 0.3333, 0.1659], ["Si", 0.6667, 0.6667, 0.1659], ["Si", 0.8333, 0.0, 0.1659], ["Si", 0.6667, 0.1667, 0.1659], ["Si", 0.8333, 0.5, 0.1659], ["Si", 0.0, 0.8333, 0.1659], ["Si", 0.0, 0.3333, 0.1659], ["C", 1.0, 0.5, 0.1796], ["C", 0.1667, 0.8333, 0.1796], ["C", 0.0, 0.0, 0.1796], ["C", 0.1667, 0.3333, 0.1796], ["C", 0.3333, 0.6667, 0.1796], ["C", 0.3333, 0.1667, 0.1796], ["C", 0.5, 0.5, 0.1796], ["C", 0.6667, 0.8333, 0.1796], ["C", 0.5, 1.0, 0.1796], ["C", 0.6667, 0.3333, 0.1796], ["C", 0.8333, 0.6667, 0.1796], ["C", 0.8333, 0.1667, 0.1796], ["Si", 1.0, 0.5, 0.2212], ["Si", 0.1667, 0.8333, 0.2212], ["Si", 0.0, 0.0, 0.2212], ["Si", 0.1667, 0.3333, 0.2212], ["Si", 0.3333, 0.6667, 0.2212], ["Si", 0.3333, 0.1667, 0.2212], ["Si", 0.5, 0.5, 0.2212], ["Si", 0.6667, 0.8333, 0.2212], ["Si", 0.5, 1.0, 0.2212], ["Si", 0.6667, 0.3333, 0.2212], ["Si", 0.8333, 0.6667, 0.2212], ["Si", 0.8333, 0.1667, 0.2212], ["C", 0.1667, 0.6667, 0.235], ["C", 0.3333, 0.0, 0.235], ["C", 0.1667, 0.1667, 0.235], ["C", 0.3333, 0.5, 0.235], ["C", 0.5, 0.8333, 0.235], ["C", 0.5, 0.3333, 0.235], ["C", 0.6667, 0.6667, 0.235], ["C", 0.8333, 0.0, 0.235], ["C", 0.6667, 0.1667, 0.235], ["C", 0.8333, 0.5, 0.235], ["C", 0.0, 0.8333, 0.235], ["C", 0.0, 0.3333, 0.235], ["H", 0.1667, 0.6667, 0.2585], ["H", 0.3333, 0.0, 0.2585], ["H", 0.1667, 0.1667, 0.2585], ["H", 0.3333, 0.5, 0.2585], ["H", 0.5, 0.8333, 0.2585], ["H", 0.5, 0.3333, 0.2585], ["H", 0.6667, 0.6667, 0.2585], ["H", 0.8333, 0.0, 0.2585], ["H", 0.6667, 0.1667, 0.2585], ["H", 0.8333, 0.5, 0.2585], ["H", 0.0, 0.8333, 0.2585], ["H", 0.0, 0.3333, 0.2585], ["Y", 0.4924, 0.7946, 0.7357], ["Si", 0.4134, 0.3401, 0.6607], ["Si", 0.0977, 0.4789, 0.8504], ["O", 0.3608, 0.1958, 0.9649], ["O", 0.0046, 0.0178, 0.9634], ["Si", 0.6789, 0.8146, 0.6715], ["Y", 0.3844, 0.6202, 0.8039], ["O", 0.63, 0.9898, 0.9169], ["Si", 0.2596, 0.5066, 0.6585], ["O", 0.0193, 0.6354, 0.9238], ["O", 0.4874, 0.4618, 0.6351], ["O", 0.0104, 0.0453, 0.7584], ["O", 0.4373, 0.8322, 0.7845], ["O", 0.6315, 0.6489, 0.6788], ["Y", 0.2004, 0.1235, 0.7281], ["O", 0.8218, 0.3612, 0.918], ["O", 0.1683, 0.5303, 0.6841], ["N", 0.3485, 0.6679, 0.6396], ["O", 0.5763, 0.2304, 0.7351], ["O", 0.7217, 0.4825, 0.7688], ["O", 0.4887, 0.9913, 0.9636], ["Y", 0.5379, 0.2891, 0.7973], ["O", 0.3659, 0.2999, 0.8243], ["O", 0.3028, 0.6006, 0.7531], ["O", 0.0958, 0.1464, 0.6885], ["O", 0.5816, 0.5589, 0.7318], ["O", 0.4912, 0.9658, 0.6358], ["O", 0.5069, 0.4686, 0.9649], ["O", 0.3654, 0.9141, 0.9095], ["O", 0.803, 0.5542, 0.7048], ["O", 0.4795, 0.0648, 0.8175], ["Si", 0.8445, 0.9204, 0.7631], ["Y", 0.9898, 0.6497, 0.6678], ["O", 0.3079, 0.864, 0.6768], ["Y", 0.1692, 0.1887, 0.7991], ["N", 0.7968, 0.5661, 0.8866], ["Y", 0.8332, 0.9536, 0.9289], ["Si", 0.2579, 0.9875, 0.6652], ["O", 0.2621, 0.5939, 0.844], ["Si", 0.6814, 0.6068, 0.7619], ["O", 0.5336, 0.4107, 0.9156], ["Y", 0.0032, 0.894, 0.8638], ["O", 0.6748, 0.3153, 0.6392], ["O", 0.0003, 0.5119, 0.6369], ["Si", 0.7319, 0.5402, 0.8506], ["N", 0.9999, 0.8709, 0.9139], ["Si", 0.4942, 0.0996, 0.7119], ["O", 0.5913, 0.8024, 0.8302], ["O", 0.0157, 0.5166, 0.8752], ["O", 0.2136, 0.2357, 0.9154], ["Si", 0.9134, 0.3329, 0.9433], ["O", 0.3324, 0.6649, 0.9646], ["O", 0.1706, 0.863, 0.6364], ["Si", 0.8208, 0.3268, 0.8216], ["Si", 0.5115, 0.0301, 0.9286], ["Si", 0.9109, 0.5161, 0.9008], ["N", 0.5933, 0.6277, 0.7902], ["Si", 0.6423, 0.5624, 0.899], ["O", 0.8453, 0.3285, 0.6882], ["Si", 0.5177, 0.3275, 0.9478], ["O", 0.6569, 0.3396, 0.9657], ["O", 0.5663, 0.5111, 0.8649], ["N", 0.7136, 0.3902, 0.8339], ["O", 0.3459, 0.0919, 0.6978], ["O", 0.8361, 0.1822, 0.9627], ["Si", 0.9959, 0.7572, 0.9402], ["Si", 0.7297, 0.2334, 0.6622], ["Si", 0.643, 0.5357, 0.6999], ["O", 0.186, 0.3954, 0.7893], ["O", 0.0895, 0.9144, 0.6823], ["Y", 0.0391, 0.3091, 0.6974], ["O", 0.8969, 0.0451, 0.8826], ["Y", 0.3675, 0.9822, 0.8619], ["O", 0.596, 0.1172, 0.6834], ["O", 0.4348, 0.9537, 0.7314], ["O", 0.033, 0.3272, 0.9224], ["Y", 0.8017, 0.385, 0.7373], ["O", 0.81, 0.1698, 0.6403], ["N", 0.8273, 0.9304, 0.6884], ["O", 0.9818, 0.4665, 0.966], ["O", 0.8155, 0.9109, 0.799], ["O", 0.8256, 0.7643, 0.7536], ["N", 0.8081, 0.7097, 0.8363], ["O", 0.53, 0.8228, 0.6836], ["O", 0.8571, 0.6813, 0.9629], ["Y", 0.4675, 0.7304, 0.9287], ["O", 0.1843, 0.8781, 0.8333], ["Y", 0.331, 0.3278, 0.873], ["O", 0.0188, 0.4018, 0.7422], ["Si", 0.9489, 0.1555, 0.8558], ["O", 0.499, 0.1763, 0.9246], ["O", 0.6594, 0.8324, 0.9629], ["Si", 0.1761, 0.4334, 0.755], ["O", 0.7512, 0.2489, 0.7899], ["O", 0.2998, 0.1148, 0.7732], ["O", 0.3172, 0.5042, 0.9114], ["O", 0.85, 0.6714, 0.6384], ["O", 0.7134, 0.9494, 0.7535], ["Si", 0.4192, 0.8301, 0.6586], ["Si", 0.9864, 0.9908, 0.6732], ["O", 0.6652, 0.8312, 0.6366], ["Y", 0.2261, 0.0456, 0.9273], ["O", 0.9973, 0.0063, 0.6378], ["Si", 0.1978, 0.3656, 0.9299], ["O", 0.0244, 0.0856, 0.8352], ["O", 0.1927, 0.3521, 0.9652], ["O", 0.2612, 0.0892, 0.8768], ["O", 0.9934, 0.4446, 0.8213], ["O", 0.0907, 0.3232, 0.86], ["O", 0.2057, 0.324, 0.7352], ["O", 0.6552, 0.7099, 0.9102], ["N", 0.3336, 0.1615, 0.6445], ["O", 0.1446, 0.8437, 0.9622], ["Si", 0.7029, 0.753, 0.8164], ["O", 0.1601, 0.3696, 0.6364], ["Y", 0.2926, 0.9198, 0.791], ["Y", 0.6489, 0.0007, 0.8012], ["O", 0.535, 0.3747, 0.6861], ["O", 0.3246, 0.4151, 0.6766], ["O", 0.8219, 0.1805, 0.8391]]}, "definitions": "The barrier for holes is the channel's valence edge less the insulator's, and that for electrons is the insulator's conduction edge less the channel's. By our own rule, the glass's valence edge passes over one filled level for every 20 anions, which in oxides usually puts it 0.2 to 0.7 eV under the highest, and with nitrogen can put it further. Its conduction edge passes over up to as many empty levels that are spread over fewer than ten atoms.", "run_times": ["r²SCAN and HSE06 on the channel's crystal (8 atoms): 8 s on 16 vCPUs (Intel Xeon).", "melt, quench and vibrations of the glass with PET-MAD, 6 runs (109 atoms): 1,923 to 4,652 s each on 4 vCPUs (AMD EPYC).", "r²SCAN relaxation of the glass in the DFT code, 6 runs (109 atoms): 134 to 422 s each on 16 vCPUs (AMD EPYC, Intel Xeon).", "levels of the glass in the DFT code, once with HSE06 and twice with dielectric-dependent PBE0, 6 runs (109 atoms): 212 to 875 s each on 16 vCPUs (AMD EPYC, Intel Xeon).", "melt and quench of the insulator on the channel with PET-MAD, 10 runs (288 atoms): 916 to 1,949 s each on 16 vCPUs (AMD EPYC, Intel Xeon).", "r²SCAN relaxation of the stack in the DFT code, 10 runs (384 atoms): 210 to 417 s each on 16 vCPUs (AMD EPYC, Intel Xeon)."]}